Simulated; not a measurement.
{"material": "amorphous SiO₂/largely crystalline HfO₂ with an oxide layer of 75% Sc and 25% Ti", "family": "dipole layers between amorphous silica and largely crystalline hafnia", "design": {"dopant": "Ti", "codopant": "Sc", "share": 75}, "added_cations_1e14_per_cm2": {"Sc": 5.44, "Ti": 1.81}, "method": "Learned potentials made this structure. NEP89 quenched the two films, and PET-MAD relaxed them, and then, with every mass set to 25 u, melted the middle of the stack at 5000 K, held it at 3200 K for 4.5 ps, cooled it to 1400 K in 9 ps and then to 100 K, and relaxed it. r²SCAN at 500 eV (PAW, Γ point, dipole correction) then relaxed it for up to 12 steps, towards 0.12 eV/Å. Atoms tagged 0 stayed where the potentials put them, and those tagged 2 moved as one body. The undoped stacks' and crystalline oxides' values were calculated beforehand in the DFT code, with the same PAW files. A threshold shift is the vacuum step of a blank, which is the same stack with a layer of HfO₂, less this stack's.", "check_against_measurements": "This method missed its check: for six elements, differences between mean shifts were 0.32 V off, where 0.25 was allowed and predicting no change gives 0.44. That supports a large change's direction, and not its size. The other quantities are unchecked. Measured with Sc alone, in other stacks: −0.05 V for a whole film of its oxide, with fixed charge taken out (Adachi et al., ECS Transactions 11(4), 157, 2007). Measured with Ti alone, in other stacks: about +0.25 V for 1 nm of its oxide (Maeng et al., Applied Physics Letters 96, 082905, 2010).", "limits": "There is no silicon channel, gate metal or fixed charge, and the layer was put at the interface by hand. The potentials have no explicit long-range electrostatics. PET-MAD's energies favour large dipoles more than r²SCAN's do, so it probably exaggerates differences between layers. The slab's free faces can set its gap. The melt's height is fixed by an assumed volume for each oxide, which the added thickness mostly repeats.", "note": "This is one small glass. Its step scatters from glass to glass by 0.6 to 1.2 V, depending on the layer, so only the mean of many is a prediction. A state's shares are as the DFT code divides it among the atoms, and another division would give other shares.", "zero_of_the_shifts": "The blank only adds HfO₂ to HfO₂, which should shift nothing, yet its vacuum step lies 0.26 ± 0.05 V from that of the stack with no layer, for an unknown cause. So the zero of these shifts is unsure by about that much, and those from the blank were mostly more negative than the measured ones. This layer's mean shift is negative from the blank and positive from the stack with no layer, so the calculation doesn't show which way it moves a threshold.", "threshold_shift_of_all_cells_V": {"mean": -0.134, "standard_error": 0.06, "cells": 128, "mean_from_the_stack_with_no_layer": 0.131}, "r2SCAN": {"vacuum_step_hafnia_less_silica_eV": -0.734, "slab_gap_eV": 3.039, "highest_filled_state_shares": {"O": 0.93, "Si": 0.0, "Hf": 0.06, "Ti": 0.0, "Sc": 0.0}, "lowest_empty_state_shares": {"O": 0.27, "Si": 0.0, "Hf": 0.09, "Ti": 0.58, "Sc": 0.06}, "threshold_shift_V": -0.437, "largest_force_left_eV_per_angstrom": 0.302, "dopants": {"Sc": {"effective_coordination_number": 5.08, "oxygen_bond_angstrom": 2.084, "share_of_its_oxygens_on_Si": 0.45, "share_of_its_oxygens_on_Hf": 0.59}, "Ti": {"effective_coordination_number": 4.74, "oxygen_bond_angstrom": 1.893, "share_of_its_oxygens_on_Si": 0.1, "share_of_its_oxygens_on_Hf": 0.8}}, "Si_O_Si_bridges": 43, "oxygens_on_one_Si": 10, "O_O_bonds": 0}, "structure_from_the_learned_potentials": {"cell_angstrom": [10.5, 10.5, 29.0], "elements": "O O O O O Si Si O O O O O O O Si O O Si O O O Si Si Si Si O O Si O O O Si O Si O O O O O O O Si O O O Si O Si O O Si Si O O Si O Si O O Si Si O O O Si O Si O O Si O Si Hf Hf Hf Hf Hf O O O O Hf O O Hf O Hf Hf Hf O O O O Hf O Hf O O O O O O O O O O O O O O O Hf Hf O Hf O Hf O O O Hf O Hf O O O O Hf O Hf O Hf Hf Hf O O O O O O O O O Hf Ti Sc O O O Sc O Sc O Ti Sc O Sc O O O O Sc O O O", "tags": "111011110011111000011110100010110000011011011000010000010010110001100001212121212122212122111222111222212211211212212212111122111111212212212211111111111111111111111", "positions_angstrom": [[4.246, 8.42, 12.986], [2.694, 8.025, 10.812], [1.997, 4.689, 10.295], [6.349, 4.383, 5.912], [7.052, 8.81, 9.639], [3.562, 7.28, 11.985], [1.64, 3.644, 11.511], [4.84, 6.411, 11.425], [3.03, 7.819, 6.264], [0.044, 4.913, 8.642], [10.333, 0.257, 10.132], [8.387, 3.021, 12.509], [8.536, 9.233, 12.167], [6.871, 4.668, 11.312], [1.164, 0.722, 10.945], [4.617, 9.996, 6.432], [5.6, 1.878, 5.918], [1.66, 4.864, 8.698], [2.139, 3.711, 7.666], [2.553, 6.436, 12.899], [7.482, 7.082, 11.486], [7.792, 3.37, 10.984], [2.502, 9.058, 9.565], [7.954, 4.515, 6.176], [6.324, 6.124, 10.861], [3.749, 8.804, 8.613], [10.024, 2.492, 7.598], [2.183, 3.877, 6.045], [6.846, 2.448, 10.061], [4.959, 3.397, 7.991], [7.844, 7.687, 14.394], [9.673, 3.558, 13.506], [3.728, 3.622, 5.615], [8.817, 10.15, 6.312], [9.662, 0.844, 5.58], [1.021, 2.878, 5.45], [1.15, 9.013, 8.611], [5.523, 2.799, 12.888], [6.343, 6.322, 9.264], [2.187, 6.271, 8.103], [0.443, 4.003, 12.598], [4.254, 2.376, 11.943], [5.723, 0.973, 8.391], [9.526, 8.321, 9.969], [2.454, 0.057, 10.174], [6.803, 7.678, 8.463], [1.872, 5.429, 5.637], [10.202, 9.527, 9.094], [5.679, 7.827, 7.294], [4.201, 0.794, 12.333], [5.149, 3.364, 6.364], [10.038, 2.383, 5.97], [9.385, 9.998, 7.813], [8.171, 4.303, 7.791], [5.798, 0.552, 6.808], [4.346, 2.503, 10.325], [9.48, 3.697, 8.54], [8.848, 3.365, 5.43], [1.179, 2.315, 10.727], [4.233, 8.568, 7.099], [8.158, 8.406, 10.827], [9.129, 3.447, 10.094], [7.244, 10.468, 6.429], [8.555, 5.945, 5.659], [9.135, 7.288, 6.379], [2.976, 3.295, 12.361], [5.465, 2.361, 9.177], [8.223, 7.359, 7.738], [0.26, 7.228, 6.556], [1.817, 6.752, 6.592], [8.934, 8.699, 5.577], [8.341, 9.109, 13.783], [0.887, 1.412, 23.134], [7.626, 3.574, 18.105], [3.482, 3.162, 22.049], [9.234, 8.434, 19.206], [8.73, 6.662, 22.026], [9.179, 1.96, 17.177], [2.366, 4.911, 21.754], [7.721, 10.322, 16.873], [7.61, 4.913, 21.741], [10.291, 5.258, 19.358], [4.853, 3.166, 23.522], [7.295, 10.156, 23.559], [6.147, 1.41, 23.145], [8.749, 10.304, 19.972], [3.483, 6.664, 22.046], [8.373, 0.906, 15.452], [8.728, 10.162, 22.025], [2.039, 3.16, 23.57], [9.263, 5.078, 17.543], [1.639, 4.691, 18.984], [2.403, 8.762, 17.482], [6.147, 4.912, 23.142], [10.097, 3.162, 23.501], [0.892, 4.909, 23.136], [1.747, 3.423, 16.132], [3.866, 3.156, 19.794], [0.041, 9.934, 18.306], [4.892, 1.418, 21.564], [4.892, 8.412, 21.562], [7.296, 6.662, 23.557], [2.038, 6.662, 23.563], [6.44, 2.101, 18.726], [7.612, 8.411, 21.738], [10.139, 1.415, 21.544], [4.208, 4.667, 17.528], [5.123, 9.146, 15.705], [10.14, 8.416, 21.546], [3.612, 1.508, 17.682], [6.551, 4.98, 18.984], [6.149, 8.409, 23.141], [8.955, 6.376, 15.95], [7.295, 3.163, 23.559], [0.891, 8.413, 23.134], [8.896, 6.56, 19.98], [3.48, 10.165, 22.045], [4.851, 10.165, 23.517], [3.641, 6.764, 19.821], [2.037, 10.162, 23.566], [2.607, 3.338, 17.954], [0.692, 7.285, 19.235], [6.557, 8.868, 17.356], [0.296, 6.907, 15.492], [10.098, 6.663, 23.5], [4.851, 6.664, 23.522], [6.85, 2.07, 15.01], [2.404, 8.315, 19.393], [6.866, 4.241, 16.292], [3.538, 10.202, 16.564], [9.149, 7.965, 17.155], [4.708, 5.038, 19.488], [8.728, 3.163, 22.026], [9.873, 1.228, 19.128], [2.364, 1.414, 21.751], [10.14, 4.91, 21.548], [1.251, 0.523, 16.087], [2.366, 8.416, 21.753], [4.89, 4.917, 21.563], [5.798, 5.51, 14.358], [10.095, 10.168, 23.499], [7.611, 1.411, 21.748], [0.989, 2.105, 18.263], [4.783, 1.139, 19.288], [0.544, 2.123, 16.324], [0.459, 9.05, 16.378], [2.17, 8.895, 14.933], [7.244, 8.344, 19.035], [7.164, 10.23, 14.032], [2.218, 6.907, 14.777], [5.053, 10.006, 18.072], [2.805, 10.112, 13.42], [3.766, 0.73, 14.848], [5.416, 5.498, 16.242], [5.532, 7.643, 14.484], [8.9, 4.751, 14.32], [6.879, 3.906, 14.12], [9.53, 9.753, 14.719], [6.535, 6.92, 16.539], [3.285, 10.128, 19.96], [9.914, 2.342, 14.604], [5.525, 0.954, 13.956], [4.015, 6.616, 15.606], [9.099, 3.251, 19.642], [1.231, 0.271, 12.475]]}, "structure_after_r2SCAN": {"cell_angstrom": [10.5, 10.5, 29.0], "elements": "O O O O O Si Si O O O O O O O Si O O Si O O O Si Si Si Si O O Si O O O Si O Si O O O O O O O Si O O O Si O Si O O Si Si O O Si O Si O O Si Si O O O Si O Si O O Si O Si Hf Hf Hf Hf Hf O O O O Hf O O Hf O Hf Hf Hf O O O O Hf O Hf O O O O O O O O O O O O O O O Hf Hf O Hf O Hf O O O Hf O Hf O O O O Hf O Hf O Hf Hf Hf O O O O O O O O O Hf Ti Sc O O O Sc O Sc O Ti Sc O Sc O O O O Sc O O O", "tags": "111011110011111000011110100010110000011011011000010000010010110001100001212121212122212122111222111222212211211212212212111122111111212212212211111111111111111111111", "positions_angstrom": [[4.133, 8.474, 12.841], [2.602, 8.022, 10.755], [2.012, 4.749, 10.287], [6.349, 4.383, 5.912], [7.029, 8.863, 9.574], [3.498, 7.279, 11.898], [1.565, 3.686, 11.453], [4.775, 6.424, 11.334], [3.03, 7.819, 6.264], [0.044, 4.913, 8.642], [10.304, 0.291, 10.076], [8.301, 3.067, 12.476], [8.488, 9.428, 12.01], [6.874, 4.749, 11.318], [1.116, 0.83, 10.848], [4.617, 9.996, 6.432], [5.6, 1.878, 5.918], [1.66, 4.864, 8.698], [2.139, 3.711, 7.666], [2.507, 6.406, 12.798], [7.387, 7.212, 11.484], [7.736, 3.414, 10.963], [2.49, 9.087, 9.546], [7.954, 4.515, 6.176], [6.29, 6.182, 10.856], [3.749, 8.804, 8.613], [10.024, 2.492, 7.598], [2.183, 3.877, 6.045], [6.77, 2.482, 10.089], [4.959, 3.397, 7.991], [7.836, 7.928, 14.224], [9.559, 3.71, 13.413], [3.728, 3.622, 5.615], [8.817, 10.15, 6.312], [9.662, 0.844, 5.58], [1.021, 2.878, 5.45], [1.15, 9.013, 8.611], [5.397, 2.967, 12.844], [6.362, 6.332, 9.258], [2.187, 6.271, 8.103], [0.34, 4.084, 12.487], [4.197, 2.432, 11.898], [5.723, 0.973, 8.391], [9.507, 8.321, 9.951], [2.426, 0.085, 10.169], [6.803, 7.678, 8.463], [1.872, 5.429, 5.637], [10.202, 9.527, 9.094], [5.679, 7.827, 7.294], [4.266, 0.84, 12.25], [5.149, 3.364, 6.364], [10.038, 2.383, 5.97], [9.385, 9.998, 7.813], [8.171, 4.303, 7.791], [5.798, 0.552, 6.808], [4.267, 2.545, 10.276], [9.48, 3.697, 8.54], [8.848, 3.365, 5.43], [1.113, 2.414, 10.554], [4.233, 8.568, 7.099], [8.117, 8.479, 10.769], [9.073, 3.453, 10.075], [7.244, 10.468, 6.429], [8.555, 5.945, 5.659], [9.135, 7.288, 6.379], [2.848, 3.237, 12.322], [5.422, 2.36, 9.175], [8.223, 7.359, 7.738], [0.26, 7.228, 6.556], [1.817, 6.752, 6.592], [8.934, 8.699, 5.577], [8.288, 9.362, 13.619], [0.561, 1.886, 22.844], [7.316, 4.069, 17.988], [3.156, 3.636, 21.759], [9.06, 8.821, 18.97], [8.404, 7.136, 21.736], [9.07, 2.148, 17.026], [2.039, 5.384, 21.463], [7.622, 10.503, 16.686], [7.284, 5.387, 21.451], [10.074, 5.698, 19.135], [4.527, 3.64, 23.232], [6.969, 10.63, 23.269], [5.821, 1.884, 22.855], [8.476, 10.752, 19.636], [3.157, 7.138, 21.756], [8.256, 1.158, 15.318], [8.402, 10.636, 21.735], [1.713, 3.633, 23.28], [9.005, 5.435, 17.348], [1.4, 5.091, 18.701], [2.244, 9.067, 17.202], [5.821, 5.386, 22.852], [9.771, 3.635, 23.211], [0.565, 5.383, 22.846], [1.442, 3.719, 15.88], [3.542, 3.607, 19.526], [0.226, 10.221, 18.695], [4.566, 1.892, 21.274], [4.566, 8.886, 21.272], [6.97, 7.136, 23.267], [1.712, 7.136, 23.273], [6.175, 2.581, 18.556], [7.285, 8.885, 21.448], [9.813, 1.889, 21.254], [3.887, 5.094, 17.223], [4.985, 9.652, 15.379], [9.814, 8.89, 21.256], [3.396, 1.961, 17.391], [6.112, 5.532, 18.55], [5.823, 8.883, 22.851], [8.867, 6.701, 15.741], [6.969, 3.637, 23.269], [0.565, 8.887, 22.843], [8.596, 6.972, 19.701], [3.154, 10.639, 21.755], [4.525, 10.639, 23.227], [3.269, 7.24, 19.575], [1.71, 10.636, 23.276], [2.359, 3.762, 17.656], [0.42, 7.57, 19.04], [6.264, 9.263, 17.193], [0.223, 7.093, 15.251], [9.772, 7.137, 23.21], [4.525, 7.137, 23.232], [6.695, 2.259, 14.952], [1.875, 8.977, 19.129], [6.656, 4.493, 16.106], [3.303, 10.621, 16.393], [9.232, 8.306, 16.93], [4.261, 5.569, 19.216], [8.402, 3.636, 21.736], [9.718, 1.674, 19.065], [2.038, 1.888, 21.461], [9.814, 5.384, 21.258], [1.114, 0.693, 16.02], [2.04, 8.889, 21.462], [4.564, 5.39, 21.273], [5.722, 5.819, 14.233], [9.769, 10.642, 23.209], [7.285, 1.885, 21.458], [0.83, 2.445, 18.09], [4.492, 1.627, 19.063], [0.379, 2.32, 16.199], [0.419, 9.204, 15.943], [1.962, 9.029, 14.611], [7.07, 8.72, 18.779], [7.1, 10.454, 13.846], [2.171, 7.046, 14.608], [4.834, 10.486, 17.847], [2.753, 10.234, 13.201], [3.45, 1.034, 14.632], [5.318, 5.851, 16.142], [5.486, 7.935, 14.334], [8.786, 4.928, 14.181], [6.7, 4.12, 14.009], [9.471, 10.022, 14.529], [6.413, 7.337, 16.317], [3.036, 10.652, 19.68], [9.794, 2.502, 14.499], [5.376, 1.048, 14.008], [3.98, 7.029, 15.454], [8.823, 3.644, 19.443], [1.156, 0.497, 12.401]]}, "run_times": ["melt and quench of 2 cells with the learned potential PET-MAD, 64 runs (165 atoms): 2,443 to 5,454 s each on 4 vCPUs (AMD EPYC, Intel Xeon).", "r²SCAN relaxation, 128 runs (165 atoms): 82 to 1,142 s each on 16 vCPUs (AMD EPYC, Intel Xeon).", "HSE06 single point, 4 runs (165 atoms): 401 to 666 s each on 16 vCPUs (AMD EPYC)."]}